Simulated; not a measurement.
{"property": "capture of carriers at a defect's level", "host": "polar orthorhombic HfO₂", "formula": "HfO2", "space_group": "Pca2_1", "defect": "Al on a site of Hf", "symbol": "Al_Hf", "level": "(0/-1)", "series": ["Capture at the levels of Al_Hf in polar orthorhombic HfO₂", "Capture at the (0/-1) level of Al_Hf in polar orthorhombic HfO₂, alone and with a neighbouring defect", "Capture at the (0/-1) level of defects on a site of Hf in polar orthorhombic HfO₂", "Capture at the (0/-1) level of Al on a cation's site, in several hosts"], "method": "Every value is calculated by DFT, and not measured, in our plane-wave PAW DFT code. Each is under its method's name: the screened hybrid HSE06; DD-r²SCAN, which is r²SCAN with a share of 1/ε∞ = 0.212 of unscreened exact exchange; the middle-range hybrid HISS; or plain r²SCAN, whose gap is too narrow. The cell has 144 sites, on r²SCAN's lattice, with one mean-value k-point and smooth cutoffs centred on 510 eV (HSE06 and HISS) and 540 eV (DD-r²SCAN and r²SCAN). Each charge's start came from a search of many sites, shapes and spins in r²SCAN and HSE06, on an earlier build. HSE06 relaxed those starts. To find two states that a downhill path joins, one charge's structure is then given the other charge and relaxed. Each method relaxed both states at those spins, and followed each along the line through the minima, with closed shells kept unpolarised. Lower electronic states were searched for at both minima's structures, and not at the other points. The points take a looser SCF tolerance than the default, which moved a test's energy by under 0.2 meV. Where the carrier leaves its orbital on the defect, the difference of the two curves is extended as a straight line. Levels have Kumagai and Oba's correction (Phys. Rev. B 89, 195205), and count from that method's own band edges. The ions beyond the cell are added, as a second vibration that a point charge displaces, to the relaxation energies, Huang–Rhys factors, light, barriers and cross-sections. Cross-sections follow Alkauskas, Yan and Van de Walle (Phys. Rev. B 90, 075202), on each method's anharmonic curves. All take HSE06's electron–phonon coupling with the bands within 26 meV of the edge, uncorrected for the cell's charge, and a point charge's Sommerfeld factor at HSE06's harmonic mean mass. That analysis is by our own code. There is no spin–orbit coupling, dispersion term, vibrational entropy or narrowing of the gap by vibrations.", "lab_check": {"result": "This kind missed most of the marks that were set before it was compared with measurements. Only its levels passed. The figures are HSE06's, mostly for Si, Ge and GaN, and no gate oxide or silicon nitride was checked.", "levels": "Passed in HSE06 and DD-r²SCAN, and missed in the other two. 55 of 57 were found, and missed by 0.13 eV on average (10% of the gap), and by up to 0.67. DD-r²SCAN's missed by 0.13, HISS's by 0.18 and r²SCAN's by 0.28. Differences within a host missed by 0.14 eV, which is 90% of their mean size, though those over 0.2 eV had the right sign in 93% of pairs. The only three in oxides (Ga₂O₃ and ZnO) were all about 0.4 eV too shallow (34 to 71% of their depth). HSE06's gaps of GaN and AlN are 8% too narrow, and the other hybrids' 5 to 16% too wide. Oxides' gaps may be further off.", "relaxation_energies": "Missed. 20 were too large by 0.17 eV on average (53% of the measured mean), as an offset and not a factor, and the other hybrids' were larger still. In GaN about 0.07 eV of that comes from how the measured ones are defined. Changes within a host were good to 28%, and those over 0.1 eV had the right sign in 96% of pairs. Ten phonon energies were 37% too low, largely as they leave out the ions beyond the cell.", "light": "Missed. All 16 energies were too low, by 0.45 eV on average (17%; DD-r²SCAN's missed by 12% and HISS's by 11%) and by up to 1.3 in ZnO, though changes over 0.2 eV within a host all had the right sign. Ten widths in GaN were within 11% on average, but their order was unreliable.", "cross_sections": "Missed badly. 30 of 44 got a value. The 16 that release under three times their relaxation energy were off by a median factor of 10, and by up to 10⁵. The other 14 were off by a median factor of about 6,000, and by up to 10¹⁰ or more, nearly all too low, as were all 7 at attractive centres.", "barriers": "Missed. The cross-sections' own had a value for only 11, which missed by 0.02 eV on average, or as much as their size. Of the 16 classical barriers on the curves, 8 were under 0.1 eV, and the rest were 0.12 to 2.3 eV. So a high barrier or a small cross-section here doesn't show that the real capture is slow."}, "known_error": "A random sample, of 69 levels of 25 defects, was repeated in HSE06 in a cell about twice as large, at one k-point. In gaps over 2 eV the levels moved by 0.3% of the gap on average, the relaxation energies by 1.5% of their mean and the barriers by 5% of theirs. In narrower gaps those were 1.3%, 7% and 27%, the last mostly in a few cases. Cross-sections typically moved under twofold, but at worst by over 10⁵ (in Ge). By the later, fuller set of those repeats, about one in nine distances between the minima, and one in seven Huang–Rhys factors, moved by 10% or more. Searching 26 crossings in all coordinates changed their barriers by about 20% of their mean, and lowered 5 by over 0.1 eV. In a small cell, VASP's HSE06 repeated 172 sums of the two relaxation energies to 0.3% of their mean in the wider gaps, and to 0.5% in the narrower. In one more it ended in another electronic state, and was 55% higher. A barrier that rests on an extended curve is rough. Searching 61 defects again, with three times the random moves, found a lower state at 7 of their 183 stable charges (4%).", "definitions": "Q is the mass-weighted distance along the straight line from the higher charge's minimum (x = 0) to the lower's (x = 1). A charge's relaxation energy is its energy at the other's structure above its own minimum. Its phonon energy is from the cell's curvature along Q about that minimum, and its Huang–Rhys factor counts the phonons in its relaxation. A barrier on the curves is the least classical energy at which the two states meet, with the carrier at its band's edge. Tunnelling or a crossing off the line can make a real activation energy far lower, and a repulsive centre's field adds to it. Marcus's is (released − λ)²/4λ, for the mean relaxation energy λ, where the two are within twofold. A capture is inverted if it releases more than the final charge's relaxation energy. Light's energies are vertical ones, between the level and that band's edge. They're given where they lie in the gap and both charges keep the carrier on the defect, and don't show that it glows. A width is at half height, for a Gaussian. It takes one vibration along the line for all those in the cell, and so is narrower than they would give wherever soft and stiff ones both take part. A cross-section is for direct capture by many phonons alone, into one final structure, and is the coefficient over √(3kT/m), with the density-of-states mass. It leaves out capture through excited or hydrogen-like states, other vibrations, Auger capture and light, so a real one can be far larger. The carrier is taken to be in its band, though many oxides trap holes by themselves. A host's atom between the sites, with an empty site beside it, has sometimes just swung aside by about 1 Å, with its bonds whole. A small v is a vacancy.", "notes_with_values_in_HSE06_unless_they_name_another_method": ["Some of these results are doubtful; see the notes after them."], "band_gap_eV": {"HSE06": 6.09, "DD-r²SCAN": 6.88, "HISS": 6.97, "r²SCAN": 4.94}, "level_above_valence_band_eV": {"HSE06": 1.03, "DD-r²SCAN": 1.5, "HISS": 1.6, "r²SCAN": 0.36}, "distance_between_the_minima_u½Å": {"HSE06": 3.43, "DD-r²SCAN": 3.58, "HISS": 3.65, "r²SCAN": 2.92}, "longest_move_of_an_atom_Å": {"HSE06": 0.2, "DD-r²SCAN": 0.21, "HISS": 0.23, "r²SCAN": 0.18}, "part_of_each_relaxation_energy_from_ions_beyond_the_cell_eV": 0.29, "states": [{"charge": 0, "net_spin_μB": 1, "structure_in_HSE06": "One Al lies 0.34 Å from a 7-fold site of Hf, with 6 O at 1.91 to 2.01 Å.", "relaxation_is_a_rough_one_from_an_extended_curve_in": "HSE06 and r²SCAN", "relaxation_energy_eV": {"HSE06": 1.26, "DD-r²SCAN": 1.36, "HISS": 1.55, "r²SCAN": 0.93}, "phonon_energy_meV": {"HSE06": 27, "DD-r²SCAN": 27, "HISS": 28, "r²SCAN": 26}, "Huang_Rhys_factor": {"HSE06": 40.0, "DD-r²SCAN": 43.0, "HISS": 48.0, "r²SCAN": 28.0}}, {"charge": -1, "net_spin_μB": 0, "structure_in_HSE06": "One Al lies on a 7-fold site of Hf, with 6 O at 1.89 to 2.10 Å.", "relaxation_energy_eV": {"HSE06": 1.5, "DD-r²SCAN": 1.55, "HISS": 1.62, "r²SCAN": 1.3}, "phonon_energy_meV": {"HSE06": 31, "DD-r²SCAN": 31, "HISS": 31, "r²SCAN": 33}, "Huang_Rhys_factor": {"HSE06": 42.0, "DD-r²SCAN": 45.0, "HISS": 47.0, "r²SCAN": 34.0}}], "electron_capture": {"reaction": "Al_Hf(0) + e⁻ → Al_Hf(-1)", "centre": "neutral", "energy_released_eV": {"HSE06": 5.06, "DD-r²SCAN": 5.38, "HISS": 5.37, "r²SCAN": 4.58}, "barrier_on_the_curves_eV": {"DD-r²SCAN": "over 2.5", "HISS": "over 2.5"}, "Marcus's_barrier_eV": {"HSE06": 2.45, "DD-r²SCAN": "over 2.5", "HISS": 2.25, "r²SCAN": "over 2.5"}, "emitted_light_eV": {"HSE06": 3.56, "DD-r²SCAN": 3.82, "HISS": 3.75, "r²SCAN": 3.28}, "its_width_at_0_K_eV": {"HSE06": 0.57, "DD-r²SCAN": 0.57, "HISS": 0.57, "r²SCAN": 0.57}, "absorbed_light_that_frees_the_carrier_eV": {"DD-r²SCAN": 6.74, "HISS": 6.93}, "doubts_on_the_cross_section": "In HSE06 the capture releases over three times its relaxation energy, where one vibration gives far too little, and other routes usually take over.", "direct_multiphonon_cross_section_at_300_K_cm²": {"HSE06": "under 1e-24", "DD-r²SCAN": "under 1e-24", "HISS": "under 1e-24", "r²SCAN": "under 1e-24"}, "in_HSE06": {"coupling_eV_per_u½Å": 0.0069, "coupling_taken_at": "Al_Hf(0)", "Sommerfeld_factor_at_300_K": 1.0}}, "hole_capture": {"reaction": "Al_Hf(-1) + h⁺ → Al_Hf(0)", "centre": "attractive", "energy_released_eV": {"HSE06": 1.03, "DD-r²SCAN": 1.5, "HISS": 1.6, "r²SCAN": 0.36}, "barrier_rests_on_an_extended_curve_in": "HSE06, DD-r²SCAN and r²SCAN", "barrier_on_the_curves_eV": {"HSE06": 0.01, "DD-r²SCAN": 0.0, "HISS": 0.0}, "Marcus's_barrier_eV": {"HSE06": 0.02, "DD-r²SCAN": 0.0, "HISS": 0.0, "r²SCAN": 0.13}, "emitted_light_eV": {"DD-r²SCAN": 0.14}, "absorbed_light_that_frees_the_carrier_eV": {"HSE06": 2.53, "DD-r²SCAN": 3.05, "HISS": 3.22, "r²SCAN": 1.66}, "doubts_on_the_cross_section": "A value over 1.2e-14 cm² passes what s-wave scattering allows at 300 K, so it only shows that the capture is very fast.", "direct_multiphonon_cross_section_at_300_K_cm²": {"HSE06": 2.1e-13, "DD-r²SCAN": 3.3e-13, "HISS": 3.5e-13, "r²SCAN": 7.1e-15}, "its_range_among_the_hybrids_in_decades": 0.2, "in_HSE06": {"coupling_eV_per_u½Å": 0.027, "coupling_taken_at": "Al_Hf(0)", "Sommerfeld_factor_at_300_K": 10.0, "coefficient_at_300_K_cm³_per_s": 1.3e-06, "cross_section_cm²": {"150 K": 4.4e-13, "450 K": 1.3e-13}, "its_activation_energy_near_300_K_eV": -0.03}}, "agreement_between_methods": {"the_level_lies": {"in the gap's lower half": "HSE06, DD-r²SCAN, HISS and r²SCAN"}, "the_lower_barrier_on_the_curves_is": {"the hole's": "HSE06, DD-r²SCAN, HISS and r²SCAN"}, "the_electron's_capture_is": {"inverted": "HSE06, DD-r²SCAN, HISS and r²SCAN"}, "the_hole's_capture_is": {"not inverted": "HSE06 and r²SCAN", "inverted": "DD-r²SCAN and HISS"}, "range_of_λ_among_the_hybrids_as_percent_of_its_mean": 14}, "atoms_in_HSE06": {"orbital_that_takes_the_carrier": "By Löwdin's projections at x = 0.5 and one k-point, which can make like atoms differ, it has 66% on O4 (mostly p), 11% on O5 (mostly p) and 6% on O7 (mostly p), and 3% on the half of the atoms that is furthest from the defect.", "bonds_and_near_distances_that_change_most_Å_from_0_to_-1": ["Hf2–O4 2.432 → 2.159", "Hf1–O4 2.361 → 2.152", "O2–Al1 1.938 → 2.097", "Hf1–O8 2.195 → 2.331", "O9–Hf2 2.050 → 2.144", "O7–Hf3 2.221 → 2.135"], "columns": "atom | place at x = 0, in Å from the defect's middle | move to x = 1, in Å | moments at x = 0 and 1, in μB | Bader charges likewise", "nearest_atoms": ["Al1 | 0.00 0.00 0.00 | -0.07 -0.18 -0.07 | 0.01 0.00 | 2.59 2.59", "O1 | 0.31 -1.04 1.57 | 0.00 -0.03 -0.01 | 0.01 0.00 | -1.47 -1.48", "O2 | 1.04 1.26 1.04 | -0.02 -0.02 -0.01 | 0.00 0.00 | -1.46 -1.44", "O3 | -1.49 0.90 0.89 | -0.03 -0.04 -0.01 | 0.00 0.00 | -1.47 -1.47", "O4 | -1.00 -1.42 -0.92 | -0.07 -0.16 0.01 | 0.77 0.00 | -0.94 -1.49", "O5 | 1.42 -1.05 -0.88 | 0.07 0.01 -0.02 | 0.10 0.00 | -1.40 -1.46", "O6 | 0.71 1.24 -1.42 | -0.02 -0.03 -0.02 | 0.00 0.00 | -1.47 -1.46", "O7 | -3.65 -1.05 -0.96 | -0.11 0.02 0.00 | 0.05 0.00 | -1.36 -1.38", "Hf1 | -0.55 -2.73 -2.83 | -0.03 0.07 0.13 | 0.00 0.00 | 2.77 2.78", "Hf2 | -2.91 -2.74 -0.17 | 0.09 0.09 -0.04 | 0.00 0.00 | 2.77 2.77", "Hf3 | -5.49 -0.04 -0.23 | -0.02 -0.01 -0.01 | 0.00 0.00 | 2.78 2.77", "O8 | 1.00 -3.70 -4.04 | 0.02 -0.01 0.01 | 0.00 0.00 | -1.40 -1.40", "O9 | -4.24 -3.72 1.03 | 0.02 0.02 -0.02 | 0.00 0.00 | -1.39 -1.40"]}, "curves_in_HSE06": {"columns": "x | Q in u½Å | the cell's energy in eV above its own minimum, of Al_Hf(0) | of Al_Hf(-1). Brackets mark a point that the curve leaves out, as one charge's electrons are changing their state there or before it, and a dash one that wasn't obtained.", "points": ["-1.57 | -5.39 | 2.612 | 7.058", "-1.16 | -3.99 | 1.407 | 5.097", "-0.77 | -2.63 | 0.603 | 3.489", "-0.37 | -1.28 | 0.142 | 2.181", "0.00 | 0.00 | 0.000 | 1.202", "0.25 | 0.86 | 0.063 | 0.697", "0.50 | 1.72 | 0.250 | 0.320", "0.75 | 2.57 | 0.547 | 0.083", "1.00 | 3.43 | (0.891) | 0.000", "1.33 | 4.56 | (1.107) | 0.157", "1.63 | 5.61 | – | 0.622", "1.93 | 6.63 | – | 1.425", "2.23 | 7.64 | – | 2.631"]}, "host_crystal": {"primitive_cell_Å": ["0.0000 5.0301 0.0000", "0.0000 0.0000 5.0588", "5.2461 0.0000 0.0000"], "supercell_matrix": [[-2, 1, -1], [1, -2, -1], [-1, -2, 1]], "nearest_image_Å": 12.4, "means_over_directions_in_r²SCAN": {"optical_permittivity": 4.71, "static_permittivity": 21.6, "mean_longitudinal_optical_phonon_meV": 81}, "masses_of_one_band_and_valley_in_HSE06": {"electron": {"density_of_states": 1.9, "harmonic_mean": 1.8}, "hole": {"density_of_states": 3.5, "harmonic_mean": 1.9}}}, "notes_on_the_results": {"notes_with_values_in_HSE06_unless_they_name_another_method": ["The search for starts, in HSE06 or r²SCAN, met a state well under its own lowest Al_Hf(0), at this charge or another, in which the host had rearranged further or another defect had formed. That state wasn't taken as a start.", "In DD-r²SCAN the carrier changes its orbital on the defect between the minima. The curves keep to one orbital, so barriers beyond that change are less sure."]}, "run_times": ["HSE06 relaxation and search for lower electronic states in our DFT code, 3 runs (144 atoms): 28 to 38 s each on one H100.", "HSE06 in our DFT code: both charges' relaxations, the points of both curves, and the searches for lower electronic states (144 atoms): 226 s on one H100.", "HSE06 relaxation of the perfect supercell, and band edges in the primitive cell, in our DFT code (144 atoms): 20 s on one H200.", "HSE06 electron–phonon couplings with the band edges in our DFT code (144 atoms): 203 s on one H100.", "DD-r²SCAN in our DFT code: both charges' relaxations, the points of both curves, and the searches for lower electronic states (144 atoms): 286 s on one H100.", "DD-r²SCAN relaxation of the perfect supercell, and band edges in the primitive cell, in our DFT code (144 atoms): 23 s on one H200.", "HISS in our DFT code: both charges' relaxations, the points of both curves, and the searches for lower electronic states (144 atoms): 315 s on one H100.", "HISS relaxation of the perfect supercell, and band edges in the primitive cell, in our DFT code (144 atoms): 46 s on one H200.", "r²SCAN in our DFT code: both charges' relaxations, the points of both curves, and the searches for lower electronic states (144 atoms): 1,623 s on 32 vCPUs (AMD EPYC 9755).", "r²SCAN relaxation of the perfect supercell, and band edges in the primitive cell, in our DFT code (144 atoms): 34 s on 32 vCPUs (AMD EPYC)."]}